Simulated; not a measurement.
{"formula": "La3IrGa", "space_group": "P-1", "property": "Mössbauer parameters", "of": {"nucleus": "193Ir"}, "method": {"name": "r²SCAN", "program": "dft", "known_error": "These runs use's own PAW data, which differ from the ground state's."}, "notes": ["Spin–orbit coupling is left out, which can move the gradients at and beside Ir. In our tests it moved some heavy elements' by next to nothing, and Bi's in Bi₂Se₃ by over half."], "structure": {"cell": {"a": 5.916, "b": 6.703, "c": 8.609, "alpha": 71.06, "beta": 79.71, "gamma": 64.93}, "sites": [["La", "2i", 0.0523, 0.1528, 0.1316], ["La", "2i", 0.3295, 0.213, 0.6516], ["La", "2i", 0.3804, 0.475, 0.2217], ["Ir", "2i", 0.4148, 0.851, 0.9617], ["Ga", "2i", 0.1335, 0.774, 0.5115]], "relaxed_in": "r²SCAN", "starting_structure": "a calculated one from the Alexandria database"}, "values": {"sites": {"Ir": {"isomer_shift_mm_per_s": 3.03, "quadrupole_splitting_mm_per_s": -4.83, "Vzz_1e21_V_per_m2": -29.9, "asymmetry": 0.55, "Vzz_axis": "at 86° to its shortest bond (to La)"}}}, "ground_state": {"method": "r²SCAN", "program": "dft", "energy_above_hull_meV_per_atom": 59, "magnetic_order": "none"}, "notes_on_the_results": {"notes": ["The parameters are for atoms at rest. Velocities are for the γ ray of 73 keV. The splitting has the sign of eQVzz, for the ground level's tabulated quadrupole moment Q of +751 mb (Stone, IAEA, INDC(NDS)-0833, 2021).", "By Löwdin's projections in the DFT code, Ir's d orbitals hold 8.04 electrons, and dxy + dx²−y² − (dxz + dyz)/2 − dz² is −0.01, with z along the axis of Vzz. These counts move charge from anions to cations, so they compare only between sites with like neighbours, and to about 0.03 electron. A positive imbalance makes Vzz more positive, but uneven p orbitals, which aren't counted, often outweigh it.", "The isomer shift is against Ir metal, from the density at the nucleus by a straight line that is fitted to the measured shifts of 7 sites. So few sites make the known error itself unsure, and five of them are complex ions, which we calculated in salts of our own choice."]}, "run_times": {"this_property": ["r²SCAN single point with electric field gradients (10 atoms, 1,440 k-points): 4.0 min on 16 vCPUs (Intel Xeon).", "r²SCAN single point with electric field gradients on a coarser k-mesh as a check (10 atoms, 770 k-points): 72 s on 16 vCPUs (Intel Xeon).", "r²SCAN single point (10 atoms, 360 k-points): 38 s on 16 vCPUs (AMD EPYC).", "Together these used 93 vCPU-minutes."]}}